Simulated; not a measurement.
{"formula": "K2SeBr6", "space_group": "P4/mnc", "property": "large polarons", "method": {"name": "r²SCAN+rVV10, by Fröhlich's model and Feynman's solution of it, from the band masses, the Born charges and the vibrations at Γ, with the response to a field in r²SCAN", "program": "dft", "known_error": "In our tests on six simple semiconductors and halides, the electrons' coupling lay within 20% of the value that follows from measurements in five (listed by Devreese, arXiv:cond-mat/0004497) and was half of it in CuCl (whose measured phonon we took from memory), and holes, edges of d or f bands and compounds of Pb, Bi or Po weren't tested."}, "notes": ["Spin–orbit coupling is left out. Where an edge is made of the levels of Se or Br, other than s levels, it can change that carrier's mass severalfold, and the other values change with the mass.", "Masses are in electron masses, at the polar phonons' energy from each band edge, and α is the Fröhlich coupling. The model leaves out short-range forces, which can trap a carrier whatever its α.", "Here k is in the reciprocal vectors of the cell that is given.", "The remaining notes are on the crystal's structure and ground state.", "The gap of a halide in r²SCAN+rVV10 is typically 25 to 35% too narrow, by our tests."], "caution": "Some of these results are doubtful; see the notes after them.", "values": {"electron_frohlich_coupling": null, "electron_polaron_binding_meV": null, "electron_polaron_mass_m_e": null, "hole_frohlich_coupling": null, "hole_polaron_binding_meV": null, "hole_polaron_mass_m_e": null, "mean_longitudinal_polar_phonon_meV": null}, "structure": {"cell": {"a": 7.163, "c": 10.763}, "sites": [["K", "4d", 0, 0.5, 0.25], ["Se", "2a", 0, 0, 0], ["Br", "4e", 0, 0, 0.2403], ["Br", "8h", 0.2053, 0.2957, 0]], "relaxed_in": "r²SCAN+rVV10", "starting_structure": "a calculated one from the Materials Cloud three-dimensional crystals database, as copied in the data set Massive Atomic Diversity"}, "ground_state": {"method": "r²SCAN+rVV10", "program": "dft", "energy_above_hull_meV_per_atom": 0, "magnetic_order": "none"}, "notes_on_the_results": {"notes": ["A vibration at Γ is too near zero to tell whether the crystal would distort. It lies at 15i cm⁻¹, and its kinetic energy is 76% Br and 24% K.", "ε∞ is 4.48. What follows is for the undistorted crystal, and leaves out any vibration that stays imaginary with the long wave's own field. By the others, 1/ε∞ − 1/ε₀, as a mean over directions, is 0.119. The longitudinal polar modes that screen most lie between 6 and 31 meV. One mean stands for them only roughly. Of all this, only ε∞ counts as a value.", "Electrons, at R: the conductivity mass is 0.50, and α uses ⟨√m⟩² = 0.50, over 2 bands. Summed over the polar modes, α is 2.48, and with a mean phonon of 17 meV the length √(ħ/2mω) is 21.0 Å. The polaron is bound by 44.4 meV, and its mass is 0.82. The bands' mixing, which is left out, would make the polaron heavier. None of these numbers for the electrons counts as a value, since the crystal may distort.", "Holes, at A: the conductivity mass is 1.1, and α uses ⟨√m⟩² = 1.5, over 2 bands. Summed over the polar modes, α is 4.08, and with a mean phonon of 18 meV the length √(ħ/2mω) is 12.1 Å. The polaron is bound by 77.0 meV, and its mass is 5.3. With the band's anisotropy, the coupling is taken to add to the polaron's mass as α = 5.32 would in a round band. The bands' mixing, which is left out, would make the polaron heavier. By direction and band, the masses run from about 0.77 to 12 or more, so one mass stands for them only roughly. Another valley at a point near k = (0.08, 0.06, 0), 0.07 eV further from the gap, is left out. None of these numbers for the holes counts as a value, since the crystal may distort."]}, "run_times": {"this_property": ["r²SCAN+rVV10 finite-difference Γ-point phonons with their ground state (18 atoms, 36 k-points): 71 s on 16 vCPUs (AMD EPYC).", "r²SCAN DFPT permittivity and Born charges with their ground state (18 atoms, 36 k-points, further k-points of its own for the field's response): 22 s on 16 vCPUs (AMD EPYC).", "r²SCAN+rVV10 single point with band energies, 4 runs (18 atoms, 36 k-points): from 7 s (bands at 10 k-points) to 15 s (bands at 49 k-points) on 16 vCPUs (AMD EPYC), summing to 44 s.", "r²SCAN+rVV10 single point with band energies (18 atoms, 36 k-points, bands at 3 k-points): 12 s on 4 vCPUs (AMD EPYC).", "Together these used 37 vCPU-minutes."]}}